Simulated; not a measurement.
{"material": "amorphous SiO₂/largely crystalline HfO₂ with an oxide layer of Tl, at 10.9×10¹⁴ cations/cm²", "family": "thinner and thicker dipole layers between amorphous silica and largely crystalline hafnia", "design": {"dopant": "Tl", "codopant": null, "share": 50, "cations": 12}, "added_cations_1e14_per_cm2": {"Tl": 10.88}, "method": "Learned potentials made this structure. NEP89 quenched the two films, and PET-MAD relaxed them, and then, with every mass set to 25 u, melted the middle of the stack at 5000 K, held it at 3200 K for 4.5 ps, cooled it to 1400 K in 9 ps and then to 100 K, and relaxed it. r²SCAN at 500 eV (PAW, Γ point, dipole correction) then relaxed it for up to 12 steps, towards 0.12 eV/Å. Atoms tagged 0 stayed where the potentials put them, and those tagged 2 moved as one body. The undoped stacks' and crystalline oxides' values were calculated beforehand in the DFT code, with the same PAW files. A threshold shift is the vacuum step of a blank, which is the same stack with a layer of HfO₂, less this stack's. The blank's layer has as many cations as this one. What HSE06 adds to the blank is taken from a blank with eight. No cell was tested for whether bonds still join the silica to the hafnia.", "check_against_measurements": "At this dose the method failed its check. With La, Al and Y, mean shifts from the blank were 0.37 V off, where predicting no shift gives 0.29, though the three came out in the measured order. From the stack with no layer, which wasn't the check's zero, they were 0.20 V off. The measured values were interpolated or scaled from other doses, and the other elements and quantities are unchecked at this one. No measured shift was compared for Tl.", "limits": "There is no silicon channel, gate metal or fixed charge, and the layer was put at the interface by hand. The potentials have no explicit long-range electrostatics. PET-MAD's energies favour large dipoles more than r²SCAN's do, so it probably exaggerates differences between layers. The slab's free faces can set its gap. The melt's height is fixed by an assumed volume for each oxide, which the added thickness mostly repeats.", "note": "This is one small glass. Its step scatters from glass to glass by 0.6 to 1.2 V, depending on the layer, so only the mean of many is a prediction. A state's shares are as the DFT code divides it among the atoms, and another division would give other shares.", "zero_of_the_shifts": "The blank only adds HfO₂ to HfO₂, which should shift nothing, yet its vacuum step lies 0.41 ± 0.05 V from that of the stack with no layer, for an unknown cause. So the zero of these shifts is unsure by about that much, and those from the blank were mostly more negative than the measured ones.", "threshold_shift_of_all_cells_V": {"mean": -1.462, "standard_error": 0.076, "cells": 119, "mean_from_the_stack_with_no_layer": -1.042}, "r2SCAN": {"vacuum_step_hafnia_less_silica_eV": -0.318, "slab_gap_eV": 2.661, "highest_filled_state_shares": {"Si": 0.01, "O": 0.6, "Hf": 0.02, "Tl": 0.37}, "lowest_empty_state_shares": {"Si": 0.01, "O": 0.26, "Hf": 0.01, "Tl": 0.71}, "threshold_shift_V": -1.339, "largest_force_left_eV_per_angstrom": 0.206, "dopants": {"Tl": {"effective_coordination_number": 2.24, "oxygen_bond_angstrom": 2.464, "share_of_its_oxygens_on_Si": 0.33, "share_of_its_oxygens_on_Hf": 0.67}}, "Si_O_Si_bridges": 45, "oxygens_on_one_Si": 6, "O_O_bonds": 0}, "structure_from_the_learned_potentials": {"cell_angstrom": [10.5, 10.5, 30.0], "elements": "Si O Si Si Si O O O O Si O O Si O O O O O Si O O Si O O Si Si O Si O Si O O O O Si O O Si O Si O O O Si Si O Si Si Si O Si O O O Si O O O O O O O O Si O O O O O Si O O Hf O Hf O O O O O O Hf O O O Hf Hf O Hf O O Hf Hf Hf O O Hf O Hf O O Hf Hf Hf O Hf O O O Hf O O Hf Hf Hf O O O O O O Hf O O Hf O O O O O O O O O O Hf O O Hf Hf O O O O Tl Tl Tl O Tl Tl Tl Tl Tl O Tl O Tl O O Tl O Tl", "tags": "000010011100010000011100110110011101101110000110110000111001101111001000221212122212212122222111211121122122221122122121122111222221111112111111111111111111111111", "positions_angstrom": [[8.664, 9.329, 6.003], [10.185, 8.838, 5.942], [7.684, 6.596, 5.856], [7.259, 2.282, 8.282], [7.858, 8.862, 11.391], [2.057, 10.131, 5.924], [5.978, 1.662, 7.488], [2.791, 5.407, 10.975], [4.376, 7.412, 11.721], [2.773, 2.366, 8.854], [9.453, 3.037, 5.009], [3.985, 9.291, 7.4], [4.941, 5.082, 6.029], [10.058, 10.341, 9.179], [10.035, 4.465, 7.258], [1.264, 8.725, 7.988], [8.048, 9.364, 7.523], [1.68, 3.224, 8.056], [7.469, 8.053, 8.323], [4.035, 9.934, 12.577], [3.573, 7.299, 9.242], [8.376, 9.95, 15.091], [6.226, 5.941, 5.513], [8.746, 0.332, 5.393], [5.262, 4.363, 8.946], [3.983, 6.393, 10.534], [8.416, 2.32, 7.167], [9.139, 0.742, 10.198], [4.134, 3.202, 9.153], [5.539, 1.998, 5.943], [4.389, 0.881, 5.672], [0.462, 6.254, 11.817], [9.99, 7.52, 9.425], [7.84, 1.393, 9.496], [3.386, 0.126, 6.714], [2.194, 1.92, 10.306], [0.521, 4.857, 9.712], [2.026, 5.938, 5.877], [8.598, 10.292, 11.382], [4.86, 8.98, 11.621], [6.74, 3.695, 8.885], [6.88, 1.986, 5.02], [7.811, 8.13, 5.255], [4.512, 8.522, 8.701], [0.859, 4.606, 8.172], [1.421, 1.171, 12.726], [1.053, 2.074, 11.487], [1.22, 8.806, 6.366], [1.25, 5.017, 11.144], [5.22, 5.395, 10.194], [9.922, 4.499, 5.63], [8.8, 5.603, 5.234], [1.813, 5.718, 7.478], [5.887, 7.891, 8.182], [10.284, 7.482, 11.047], [1.109, 3.656, 11.982], [6.431, 8.951, 12.119], [4.932, 5.23, 7.633], [3.539, 5.602, 5.411], [0.866, 8.754, 10.852], [9.696, 10.173, 16.124], [0.9, 5.006, 5.113], [4.765, 9.444, 10.036], [0.344, 8.934, 9.26], [7.592, 8.376, 9.877], [8.928, 7.726, 11.863], [4.967, 3.49, 5.719], [1.839, 7.519, 5.624], [6.892, 9.778, 15.788], [8.409, 1.913, 5.596], [7.998, 6.759, 7.471], [3.024, 1.074, 7.957], [6.221, 5.23, 23.465], [7.333, 3.48, 23.174], [5.083, 0.096, 20.783], [10.054, 10.477, 22.977], [8.535, 8.419, 18.016], [7.663, 1.73, 24.988], [6.051, 1.78, 21.402], [4.854, 1.727, 24.94], [10.053, 3.472, 22.972], [3.557, 10.477, 24.563], [3.843, 1.476, 20.105], [2.084, 10.476, 23.171], [7.334, 10.482, 23.175], [1.998, 8.51, 19.575], [0.969, 1.727, 23.454], [5.658, 5.278, 21.225], [0.971, 8.727, 23.456], [2.412, 8.728, 24.986], [2.412, 1.73, 24.98], [8.809, 3.477, 24.561], [0.971, 5.226, 23.455], [1.682, 5.162, 19.441], [0.439, 3.58, 19.11], [8.299, 0.924, 14.35], [6.222, 8.731, 23.463], [2.898, 6.727, 20.119], [9.866, 7.108, 20.911], [8.109, 6.636, 20.236], [4.805, 10.48, 22.98], [4.706, 7.124, 20.861], [2.252, 6.73, 16.222], [8.808, 10.479, 24.563], [7.665, 5.228, 24.991], [10.337, 8.779, 17.381], [10.106, 1.728, 24.933], [4.855, 5.228, 24.939], [2.083, 6.977, 23.172], [6.218, 1.73, 23.464], [6.041, 8.661, 21.371], [8.68, 8.682, 14.181], [3.557, 6.976, 24.565], [3.555, 3.477, 24.563], [10.148, 0.045, 20.821], [10.052, 6.976, 22.973], [4.855, 8.727, 24.936], [1.986, 5.735, 14.574], [2.412, 5.227, 24.985], [2.942, 4.05, 20.393], [0.538, 9.988, 19.073], [8.811, 6.977, 24.564], [7.665, 8.733, 24.99], [0.761, 1.685, 21.371], [4.689, 3.269, 20.749], [0.445, 7.048, 19.205], [4.804, 6.977, 22.98], [10.107, 5.225, 24.93], [4.804, 3.477, 22.981], [2.084, 3.479, 23.168], [10.107, 8.722, 24.932], [4.135, 7.355, 16.062], [0.853, 8.676, 21.34], [3.729, 9.094, 20.341], [5.543, 3.714, 19.031], [7.318, 8.505, 19.529], [0.385, 5.254, 21.24], [7.333, 6.981, 23.18], [9.915, 3.232, 20.768], [6.912, 5.199, 19.316], [5.79, 7.111, 19.178], [8.964, 1.456, 20.207], [2.024, 8.506, 17.575], [6.326, 10.252, 19.258], [4.537, 9.477, 17.034], [6.108, 1.42, 15.105], [7.49, 1.752, 18.321], [10.086, 1.889, 10.813], [2.23, 1.822, 18.315], [6.274, 7.472, 14.678], [1.78, 9.33, 13.444], [2.646, 3.641, 14.59], [9.437, 6.41, 14.332], [7.336, 5.286, 17.409], [5.196, 4.81, 16.494], [0.225, 7.283, 16.174], [9.535, 4.549, 16.978], [2.296, 5.271, 17.547], [8.274, 3.997, 20.044], [4.256, 1.767, 12.234], [8.824, 8.982, 20.823], [10.316, 1.9, 14.875]]}, "structure_after_r2SCAN": {"cell_angstrom": [10.5, 10.5, 30.0], "elements": "Si O Si Si Si O O O O Si O O Si O O O O O Si O O Si O O Si Si O Si O Si O O O O Si O O Si O Si O O O Si Si O Si Si Si O Si O O O Si O O O O O O O O Si O O O O O Si O O Hf O Hf O O O O O O Hf O O O Hf Hf O Hf O O Hf Hf Hf O O Hf O Hf O O Hf Hf Hf O Hf O O O Hf O O Hf Hf Hf O O O O O O Hf O O Hf O O O O O O O O O O Hf O O Hf Hf O O O O Tl Tl Tl O Tl Tl Tl Tl Tl O Tl O Tl O O Tl O Tl", "tags": "000010011100010000011100110110011101101110000110110000111001101111001000221212122212212122222111211121122122221122122121122111222221111112111111111111111111111111", "positions_angstrom": [[8.664, 9.329, 6.003], [10.185, 8.838, 5.942], [7.684, 6.596, 5.856], [7.259, 2.282, 8.282], [7.846, 8.845, 11.386], [2.057, 10.131, 5.924], [5.978, 1.662, 7.488], [2.757, 5.426, 10.945], [4.298, 7.429, 11.727], [2.767, 2.362, 8.877], [9.453, 3.037, 5.009], [3.985, 9.291, 7.4], [4.941, 5.082, 6.029], [10.056, 10.328, 9.206], [10.035, 4.465, 7.258], [1.264, 8.725, 7.988], [8.048, 9.364, 7.523], [1.68, 3.224, 8.056], [7.469, 8.053, 8.323], [4.107, 9.998, 12.567], [3.562, 7.3, 9.218], [9.074, 10.603, 15.465], [6.226, 5.941, 5.513], [8.746, 0.332, 5.393], [5.249, 4.366, 8.955], [3.96, 6.411, 10.526], [8.416, 2.32, 7.167], [9.149, 0.745, 10.228], [4.128, 3.203, 9.143], [5.539, 1.998, 5.943], [4.389, 0.881, 5.672], [0.491, 6.296, 11.875], [10.034, 7.523, 9.533], [7.885, 1.434, 9.492], [3.386, 0.126, 6.714], [2.188, 1.944, 10.33], [0.49, 4.89, 9.697], [2.026, 5.938, 5.877], [8.482, 10.322, 11.362], [4.871, 8.981, 11.647], [6.726, 3.696, 8.871], [6.88, 1.986, 5.02], [7.811, 8.13, 5.255], [4.512, 8.522, 8.701], [0.859, 4.606, 8.172], [1.559, 1.335, 12.844], [1.085, 2.115, 11.551], [1.22, 8.806, 6.366], [1.208, 5.056, 11.128], [5.198, 5.407, 10.195], [9.922, 4.499, 5.63], [8.8, 5.603, 5.234], [1.813, 5.718, 7.478], [5.887, 7.891, 8.182], [10.337, 7.574, 11.164], [1.059, 3.712, 11.976], [6.441, 8.831, 12.132], [4.932, 5.23, 7.633], [3.539, 5.602, 5.411], [0.931, 8.818, 10.885], [10.078, 10.794, 16.8], [0.9, 5.006, 5.113], [4.797, 9.416, 10.04], [0.374, 8.933, 9.299], [7.646, 8.287, 9.887], [9.005, 7.883, 12.015], [4.967, 3.49, 5.719], [1.839, 7.519, 5.624], [7.516, 10.346, 15.925], [8.409, 1.913, 5.596], [7.998, 6.759, 7.471], [3.024, 1.074, 7.957], [6.123, 6.029, 24.417], [7.235, 4.279, 24.127], [5.035, 0.881, 21.728], [9.956, 11.276, 23.929], [8.458, 9.384, 18.872], [7.566, 2.53, 25.941], [5.97, 2.57, 22.35], [4.757, 2.526, 25.893], [9.955, 4.272, 23.925], [3.459, 11.276, 25.516], [3.786, 2.247, 21.049], [1.987, 11.275, 24.124], [7.236, 11.281, 24.127], [1.958, 9.307, 20.546], [0.871, 2.526, 24.406], [5.572, 6.065, 22.176], [0.873, 9.526, 24.409], [2.315, 9.527, 25.939], [2.314, 2.529, 25.932], [8.711, 4.276, 25.514], [0.873, 6.025, 24.407], [1.632, 5.973, 20.358], [0.234, 4.532, 19.993], [9.043, 1.609, 14.782], [6.124, 9.53, 24.415], [2.835, 7.512, 21.115], [9.833, 7.908, 21.858], [8.132, 7.44, 21.054], [4.707, 11.279, 23.933], [4.657, 7.924, 21.811], [2.294, 7.552, 17.187], [8.71, 11.278, 25.516], [7.568, 6.027, 25.943], [10.335, 9.545, 18.294], [10.009, 2.527, 25.885], [4.757, 6.028, 25.892], [1.985, 7.776, 24.125], [6.121, 2.529, 24.416], [6.003, 9.453, 22.307], [9.691, 9.457, 14.536], [3.46, 7.775, 25.517], [3.457, 4.276, 25.516], [10.073, 0.847, 21.742], [9.954, 7.775, 23.925], [4.757, 9.526, 25.889], [1.976, 6.717, 15.433], [2.314, 6.026, 25.938], [2.827, 4.759, 21.263], [0.504, 10.769, 20.004], [8.713, 7.776, 25.517], [7.567, 9.532, 25.942], [0.667, 2.493, 22.307], [4.596, 4.045, 21.712], [0.413, 7.875, 20.148], [4.706, 7.776, 23.932], [10.009, 6.024, 25.882], [4.706, 4.276, 23.934], [1.986, 4.278, 24.12], [10.009, 9.521, 25.885], [4.149, 8.253, 16.924], [0.792, 9.488, 22.285], [3.672, 9.876, 21.325], [5.468, 4.488, 19.985], [7.277, 9.298, 20.432], [0.345, 6.062, 22.193], [7.235, 7.78, 24.132], [9.835, 4.054, 21.713], [6.877, 5.964, 20.327], [5.76, 7.87, 20.134], [8.937, 2.261, 21.043], [2.072, 9.301, 18.516], [6.236, 11.019, 20.159], [4.29, 10.43, 17.679], [6.774, 2.008, 15.441], [7.45, 2.419, 19.176], [10.118, 1.829, 10.908], [2.099, 2.64, 19.35], [6.562, 8.064, 16.175], [1.726, 9.404, 13.698], [3.227, 5.144, 14.53], [9.854, 7.15, 15.009], [7.338, 5.909, 18.419], [5.228, 5.024, 17.593], [0.218, 7.942, 17.222], [9.499, 5.168, 17.73], [2.373, 6.107, 18.51], [8.111, 4.783, 21.259], [4.16, 1.799, 12.571], [8.76, 9.779, 21.742], [11.1, 2.54, 15.073]]}, "run_times": ["melt and quench of 2 cells with the learned potential PET-MAD, 64 runs (162 atoms): 2,665 to 5,609 s each on 4 vCPUs (AMD EPYC, Intel Xeon).", "r²SCAN relaxation, 119 runs (162 atoms): 107 to 829 s each on 16 vCPUs (AMD EPYC, Intel Xeon).", "HSE06 single point, 4 runs (162 atoms): 426 to 900 s each on 16 vCPUs (AMD EPYC, Intel Xeon)."]}